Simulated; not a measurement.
{"formula": "KHgICl2", "space_group": "P2_1/m", "property": "electric field gradients and quadrupole couplings", "method": {"name": "r²SCAN+rVV10", "program": "dft", "known_error": "These runs use's own PAW data, which differ from the ground state's."}, "notes": ["The gradients are for atoms at rest. Vzz is the tensor's principal value of largest size. A coupling is the size of eQVzz/h, for the isotope's tabulated quadrupole moment Q (Stone, IAEA, INDC(NDS)-0833, 2021). A site's number counts its element's sites in the structure's order.", "Spin–orbit coupling is left out, which can move the gradients at and beside Hg and I. In our tests it moved some heavy elements' by next to nothing, and Bi's in Bi₂Se₃ by over half.", "We haven't compared a gradient at Hg with measurement, so the known error doesn't cover it.", "The remaining notes are on the crystal's structure and ground state.", "The gap of a halide in r²SCAN+rVV10 is typically 25 to 35% too narrow, by our tests.", "With spin–orbit coupling a gap in r²SCAN+rVV10 is usually too narrow, so it needn't be nearer the real one than the gap without."], "values": {"sites": {"K": {"Vzz_1e21_V_per_m2": 1.15, "asymmetry": 0.58, "isotope": "39K", "quadrupole_coupling_size_MHz": 1.67, "highest_NQR_line_MHz": 0.881}, "Hg": {"Vzz_1e21_V_per_m2": 31.1, "asymmetry": 0.74, "Vzz_axis": "along b", "isotope": "201Hg", "quadrupole_coupling_size_MHz": 291, "highest_NQR_line_MHz": 158}, "I": {"Vzz_1e21_V_per_m2": 68.9, "asymmetry": 0.02, "isotope": "127I", "quadrupole_coupling_size_MHz": 1146, "highest_NQR_line_MHz": 344}, "Cl1": {"Vzz_1e21_V_per_m2": 12.1, "asymmetry": 0.01, "isotope": "35Cl", "quadrupole_coupling_size_MHz": 24.0, "highest_NQR_line_MHz": 12.0}, "Cl2": {"Vzz_1e21_V_per_m2": 11.5, "asymmetry": 0.72, "isotope": "35Cl", "quadrupole_coupling_size_MHz": 22.7, "highest_NQR_line_MHz": 12.3}}}, "structure": {"cell": {"a": 7.428, "b": 5.862, "c": 7.868, "beta": 88.57}, "sites": [["K", "2e", 0.2439, 0.25, 0.1306], ["Hg", "2e", 0.1205, 0.25, 0.6475], ["I", "2e", 0.4682, 0.25, 0.7222], ["Cl", "2e", 0.8966, 0.25, 0.8992], ["Cl", "2e", 0.9237, 0.25, 0.3936]], "relaxed_in": "r²SCAN+rVV10", "starting_structure": "a calculated one from the Alexandria database"}, "ground_state": {"method": "r²SCAN+rVV10", "program": "dft", "energy_above_hull_meV_per_atom": 58, "magnetic_order": "none"}, "run_times": {"this_property": ["r²SCAN+rVV10 single point with electric field gradients (10 atoms, 120 k-points): 25 s on 4 vCPUs (Intel Xeon)."]}}